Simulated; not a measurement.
{"formula": "Hg2GeSiAs4", "space_group": "I-4", "property": "point defect", "of": {"defect": "Si on Ge's site"}, "method": {"name": "HSE06 supercell at one k-point, with the atoms held where r²SCAN+rVV10 left them after a search in PBEsol, and corrected for its size", "program": "VASP 6.6.1, with our DFT code for the band gap and the permittivities, and pydefect 0.10.1 for the correction", "known_error": "This sort of defect wasn't checked systematically, but donors' levels deeper than 0.1 eV were 0.3 eV from measured ones on average, and anion vacancies' 0.5 eV; those tests had no host whose gap r²SCAN closes."}, "notes": ["An electron that might trap itself beside it wasn't sought. Only the nearest neighbours are listed, so longer bonds may be left out."], "caution": "Some of these results are doubtful; see the notes after them.", "structure": {"cell": {"a": 5.916, "c": 11.156}, "sites": [["Hg", "2a", 0, 0, 0], ["Hg", "2c", 0, 0.5, 0.25], ["Ge", "2b", 0, 0, 0.5], ["Si", "2d", 0, 0.5, 0.75], ["As", "8g", 0.2171, 0.2558, 0.6277]], "relaxed_in": "r²SCAN+rVV10", "starting_structure": "a calculated one from the Open Quantum Materials Database"}, "values": {"host_band_gap_eV": 0.09, "stable_charges": [0], "transition_levels": []}, "ground_state": {"method": "r²SCAN+rVV10", "program": "our DFT code", "energy_above_hull_meV_per_atom": 47, "magnetic_order": "none"}, "notes_on_the_results": {"notes": ["Charges from +2 to −2 were calculated, in a supercell of 48 atoms whose images lie 10.9 Å apart. There, at one mean-value k-point, away from Γ, VASP relaxed 16 defect structures with PBEsol, and then, with r²SCAN+rVV10, the best at each charge that the defect held. A relaxation stops, often at its first step in the second functional, once it is predicted to gain under 4 meV more in the first or 8 meV in the second, and that gain is counted. One that runs out of steps may have up to 50 meV left. The size correction (after Kumagai and Oba) uses a static permittivity of 24, from our DFT code's perturbation theory with r²SCAN. That functional gives this crystal next to no gap, so the permittivity is a rough one, from a coarse k-mesh that avoids the points of high symmetry.", "VASP then ran HSE06 on one of the defect's structures and on the perfect cell, with the atoms held. Those are the states that were stable in r²SCAN or might become so, and the hybrid hasn't tested any other charge. The valence-band top is the perfect cell's highest level, moved by r²SCAN's step from its k-point to the true top, and the gap of 0.1 eV is HSE06's by our DFT code. Spin–orbit coupling is left out, and may narrow that gap by up to a few tenths of an eV.", "The defect is neutral at every Fermi level, with no level found in the gap. No positive state was found to be stable in the gap. No negative state was found to be stable in the gap.", "Counting from the valence-band top, the study from r²SCAN+rVV10's energies, in the same gap, has no level in the gap.", "At a charge of 0, it has 4 As at 2.37 Å, where Ge had 4 As at 2.44 Å.", "In r²SCAN+rVV10 the crystal's bands meet or nearly do, so its step to the valence-band top is rough.", "The remaining notes are on the crystal's structure and ground state.", "The ground state's bands, in r²SCAN+rVV10, touch or overlap only slightly, and that functional can close a real gap."]}, "run_times": {"this_property": ["Our DFT code, r²SCAN single point, 2 runs (8 atoms): 8 s (4×4×4 k-mesh) and 14 s (200 k-points) on 4 vCPUs (AMD EPYC).", "Our DFT code, r²SCAN single point with band energies, 5 runs (8 atoms): from 7 s (5×5×5 k-mesh, bands at 4 k-points) to 30 s (128 k-points, bands at 98 k-points) on 4 vCPUs (AMD EPYC), summing to 80 s.", "Our DFT code, r²SCAN single point with band energies (8 atoms, 128 k-points, bands at 545 k-points): 30 s on 16 vCPUs (AMD EPYC).", "Our DFT code, HSE06 single point with band energies, 4 runs (8 atoms, 75 k-points, bands at 3 k-points): 66 s to 1.8 min each on 16 vCPUs (AMD EPYC), summing to 5.3 min.", "Our DFT code, r²SCAN DFPT permittivity and Born charges with their ground state (8 atoms, 4×4×4 k-mesh): 3.0 min on 16 vCPUs (AMD EPYC).", "Our DFT code, r²SCAN DFPT Γ-point phonons with their ground state (8 atoms, 4×4×4 k-mesh): 11 min on 16 vCPUs (AMD EPYC).", "pydefect, finite-size charge corrections, 14 runs: 2 to 3 s each on 4 vCPUs (AMD EPYC), summing to 32 s.", "Its runs, timed or not, include those on the perfect crystal, and the semilocal search for the defect's structures."]}}